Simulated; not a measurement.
{"formula": "Ti4MoNi3", "space_group": "Pmmm", "property": "electric field gradients and quadrupole couplings", "method": {"name": "r²SCAN", "program": "our DFT code", "known_error": "In our tests on 74 crystals, none a known magnet or with a U, 83 quadrupole couplings lay typically 10% from the measured ones, but small ones can be far off, and in four salts with nearly degenerate d orbitals Fe's Mössbauer splittings were mostly 1.6 to 3 times too large."}, "notes": ["The gradients are for atoms at rest. Vzz is the tensor's principal value of largest size. A coupling is the size of eQVzz/h, for the isotope's tabulated quadrupole moment Q (Stone, IAEA, INDC(NDS)-0833, 2021). A site's number counts its element's sites in the structure's order.", "The gradients are those of the magnetic state, whose order, uneven filling of the orbitals or slight distortion can give a site a gradient or an asymmetry that the structure's symmetry forbids. Where it makes a site's atoms differ, the largest is given. An NQR line leaves out the hyperfine field of that order, which would split it.", "The remaining notes are on the crystal's structure and ground state.", "r²SCAN can give a metal moments that are too large, or that the real one lacks, and can choose the wrong order."], "caution": "Some of these results are doubtful; see the notes after them.", "structure": {"cell": {"a": 3.141, "b": 4.228, "c": 8.388}, "sites": [["Ti", "1a", 0, 0, 0], ["Ti", "1c", 0, 0, 0.5], ["Ti", "2r", 0, 0.5, 0.2537], ["Mo", "1f", 0.5, 0.5, 0], ["Ni", "1h", 0.5, 0.5, 0.5], ["Ni", "2s", 0.5, 0, 0.2598]], "relaxed_in": "r²SCAN", "starting_structure": "a calculated one from the Alexandria database"}, "values": {"sites": {"Ti1": {"Vzz_1e21_V_per_m2": 1.85, "asymmetry": 0.43, "Vzz_axis": "along c", "isotope": "49Ti", "quadrupole_coupling_size_MHz": 11.0, "highest_NQR_line_MHz": 2.32}, "Ti2": {"Vzz_1e21_V_per_m2": 1.07, "asymmetry": 0.54, "Vzz_axis": "along b", "isotope": "49Ti", "quadrupole_coupling_size_MHz": 6.39, "highest_NQR_line_MHz": 1.33}, "Ti3": {"Vzz_1e21_V_per_m2": 1.12, "asymmetry": 0.02, "Vzz_axis": "along b", "isotope": "49Ti", "quadrupole_coupling_size_MHz": 6.68, "highest_NQR_line_MHz": 1.43}, "Mo": {"Vzz_1e21_V_per_m2": -9.08, "asymmetry": 0.38, "isotope": "95Mo", "quadrupole_coupling_size_MHz": 4.83, "highest_NQR_line_MHz": 1.41}, "Ni1": {"Vzz_1e21_V_per_m2": -1.62, "asymmetry": 0.67, "isotope": "61Ni", "quadrupole_coupling_size_MHz": 6.34, "highest_NQR_line_MHz": 3.4}, "Ni2": {"Vzz_1e21_V_per_m2": 1.1, "asymmetry": 0.32, "isotope": "61Ni", "quadrupole_coupling_size_MHz": 4.31, "highest_NQR_line_MHz": 2.19}}}, "ground_state": {"method": "r²SCAN", "program": "our DFT code", "energy_above_hull_meV_per_atom": 40, "magnetic_order": "antiferromagnetic"}, "notes_on_the_results": {"notes": ["The gradient at Ni1 and Ni2 is less sure than the known error says. In our repeats of gradients over 0.3 × 10²¹ V/m² that passed our other checks, our DFT code's and VASP's sizes differed by over a quarter at 17 of 48 sites of Ni and 12 of 44 of Ir, against 4% of all others.", "At Mo, Ni1 and Ni2, a coarser mesh of k-points may change the gradient by up to a quarter, or by 0.04 × 10²¹ V/m² where it is small."]}, "run_times": {"this_property": ["Our DFT code, r²SCAN single point with electric field gradients, 2 runs (16 atoms, spin-polarised): 59 s (384 k-points) and 2.8 min (864 k-points) on 16 vCPUs (Intel Xeon)."]}}